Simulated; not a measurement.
{"formula": "Ga2O3", "space_group": "R-3c", "property": "a dopant's or impurity's charge states, levels and formation energy", "of": {"defect": "Cu on Ga's site"}, "series": ["Guests on Ga's site in Ga2O3 (R-3c)", "Cu on Ga's site in different crystals"], "results": {"r²SCAN": {"method": {"name": "r²SCAN supercell at one k-point, searched from several starting structures in PBEsol, corrected for its size, and set against HSE06's band edges, with the energies of the states that are stable or nearly so from a larger supercell of 190 atoms", "program": "VASP 6.6.1 for the supercells and the alignment of the band edges, and our DFT code for the host's permittivities, gap in HSE06 and competing phases, with our own scripts for the search, the relaxations and the size correction", "known_error": "As it's run here, against 45 measured levels of 3d metals on a site (19 in Si or Ge), this method was 0.21 eV off on average, or 17% of the gap (101% at worst), and mostly too high, where guessing mid-gap is 24% off. Any that it didn't find in the gap (8) count as at its edge. That missed our pass mark, since it often mistook the change from one guest to another. As it's run here, 30 levels of 3d metals were 0.19 eV from measured ones on average, or 22% of their mean depth, and mostly too high. Any that it didn't find in the gap (1) count as at its edge. The tests of the method as it's run here weren't blind: the calculation, and our rules for which values count, were refined after results on those cases had been seen, though nothing was fitted to them. With earlier builds and no larger supercell, a blind test passed our mark on 28 levels of Ti to Cu, nearly all in tetrahedral semiconductors, whose depths were 0.18 eV from measured ones on average (21% of the mean depth), though both in gaps of over 3.5 eV were 0.8 eV too high. Formation energies were checked only for 8 interstitial 3d metals in Si, and were 0.43 eV (16%) from measured ones on average, and mostly too low.", "formation_energies": "They are VASP's, all lowered by 0.06 eV, which is our DFT code's difference from it on single points at a charge of 0, each with its own elements. That is because VASP's PAW files here are lighter."}, "values": {"host_band_gap_in_HSE06_eV": 4.64, "stable_charges": [2, 1, 0, -1, -2], "transition_levels": [{"charges": "+2/+1", "above_valence_band_eV": 0.67, "below_conduction_band_eV": 3.97}, {"charges": "+1/0", "above_valence_band_eV": 0.95, "below_conduction_band_eV": 3.68}, {"charges": "0/-1", "above_valence_band_eV": 2.77, "below_conduction_band_eV": 1.87}, {"charges": "-1/-2", "above_valence_band_eV": 4.48, "below_conduction_band_eV": 0.16}], "formation_energy_with_fermi_level_at_valence_band_top_eV": {"+2": -0.73, "+1": -0.06, "0": 0.9, "-1": 3.67, "-2": 8.15}, "formation_energy_with_fermi_level_in_mid_gap_eV": 0.9, "growth_for_these_energies": {"favours_the_defect": "most", "chemical_potentials_from_elements_at_0_K_eV": {"Cu": -0.47, "Ga": -3.53}, "in_equilibrium_with": ["O₂ gas at 1000 K and 1 bar", "solid CuO from the Materials Project"]}, "unpaired_electrons": {"+2": 0, "+1": 1, "0": 2, "-1": 1, "-2": 0}, "capture_of_a_carrier": {"charge_before": -1, "captures": "hole", "zero_phonon_line_eV": 2.77, "relaxation_energy_eV": 0.86, "mean_phonon_energy_meV": 59, "huang_rhys_factor": 14.5, "classical_barrier_to_nonradiative_capture_eV": 1.06, "emission_width_at_300_K_eV": 0.59}}, "bader_charges": {"method": "Bader's partition of r²SCAN's density in our DFT code, on VASP's structures and spins, in units of e. They are usually much smaller than formal charges.", "by_the_cell's_charge": {"+2": {"guest": 1.54, "atom_that_it_replaces": 2.01, "nearest_neighbours": [{"element": "O", "count": 6, "mean_charge": -1.11, "in_the_perfect_crystal": -1.34}]}, "+1": {"guest": 1.5, "atom_that_it_replaces": 2.01, "nearest_neighbours": [{"element": "O", "count": 6, "mean_charge": -1.18, "in_the_perfect_crystal": -1.34}]}, "0": {"guest": 1.47, "atom_that_it_replaces": 2.01, "nearest_neighbours": [{"element": "O", "count": 6, "mean_charge": -1.26, "in_the_perfect_crystal": -1.34}]}, "−1": {"guest": 1.24, "atom_that_it_replaces": 2.01, "nearest_neighbours": [{"element": "O", "count": 6, "mean_charge": -1.32, "in_the_perfect_crystal": -1.34}]}, "−2": {"guest": 0.71, "atom_that_it_replaces": 2.01, "nearest_neighbours": [{"element": "O", "count": 3, "mean_charge": -1.33, "in_the_perfect_crystal": -1.34}]}}}, "second_code": {"method": "Our DFT code repeated the stable states in r²SCAN as single points on VASP's structures and spins, with its own PAW files and its own energies of the elements. It then searched each for a lower electronic state, with the spin free and the atoms held. The structures, the band edges, any change in a larger supercell and any hydrogen-like estimate are taken from the first calculation, so those aren't checked.", "levels_above_valence_band": {"(+2/+1)": {"VASP_eV": 0.67, "dft_eV": 0.71, "difference_as_percent_of_the_gap": 0.8}, "(+1/0)": {"VASP_eV": 0.95, "dft_eV": 0.97, "difference_as_percent_of_the_gap": 0.3}, "(0/−1)": {"VASP_eV": 2.77, "dft_eV": 2.79, "difference_as_percent_of_the_gap": 0.5}, "(−1/−2)": {"VASP_eV": 4.48, "dft_eV": 4.48, "difference_as_percent_of_the_gap": 0.0}}, "formation_energy_from_the_elements_in_mid_gap": {"VASP_eV": 4.02, "dft_eV": 3.96, "difference_as_percent": -1.5}, "search_by_charge": {"+2": "It found no state more than 0.05 eV lower.", "+1": "It found no state more than 0.05 eV lower.", "0": "It found no state more than 0.05 eV lower.", "−1": "It found no state more than 0.05 eV lower.", "−2": "It found no state more than 0.05 eV lower."}}, "g0w0": {"method": "Our DFT code ran G₀W₀ from r²SCAN, without spin–orbit coupling, on the host's own cell, with a k-mesh of 3×3×3, and on the defect's closed shells, with the supercell's 80 sites and one k-point. A closed shell's quasiparticle gives the level with the atoms held, and our own code corrects that for the cell's size, taking its charge as a point. VASP's energy of the relaxation that follows is added where an electron leaves, and subtracted where one arrives. A level that takes several electrons at once is the mean of its steps. These levels weren't converged in the cell's size or checked against measurements, and a d or f level can depend strongly on the functional from which G₀W₀ starts.", "host's_gap_eV": 5.32, "levels": {"(+2/+1)": {"r²SCAN's_level_as_percent_of_HSE06's_gap": 14, "doubt": "Our DFT code warned of this quasiparticle, or it mixes several of r²SCAN's orbitals.", "G₀W₀'s_level_above_its_valence_band_eV": 0.63, "as_percent_of_its_gap": 12, "steps": [{"from_charge": 2, "to_charge": 1, "G₀W₀'s_level_with_the_atoms_held_eV": 1.16, "r²SCAN's_relaxation_energy_eV": 0.61, "change_in_a_larger_supercell_eV": 0.08}]}, "(−1/−2)": {"r²SCAN's_level_as_percent_of_HSE06's_gap": 97, "doubt": "Our DFT code warned of this quasiparticle, or it mixes several of r²SCAN's orbitals.", "G₀W₀'s_level_above_its_valence_band_eV": 5.32, "as_percent_of_its_gap": 100, "steps": [{"from_charge": -2, "to_charge": -1, "G₀W₀'s_level_with_the_atoms_held_eV": 4.06, "r²SCAN's_relaxation_energy_eV": 1.36, "change_in_a_larger_supercell_eV": -0.1}]}}}}, "HSE06": {"method": {"name": "HSE06 supercell at one k-point, with the atoms relaxed from where r²SCAN left them after a search in PBEsol, and also from where the other hybrid did, and corrected for its size, with r²SCAN's changes of energy in a larger supercell of 190 atoms", "program": "Our DFT code, after the semilocal runs in VASP 6.6.1, with our own scripts for the search, the relaxations and the size correction", "known_error": "As it's run here, against 45 measured levels of 3d metals on a site (19 in Si or Ge), this method was 0.18 eV off on average, or 16% of the gap (101% at worst), where guessing mid-gap is 24% off. Any that it didn't find in the gap (7) count as at its edge. That missed our pass mark, since it often mistook the change from one guest to another. As it's run here, 30 levels of 3d metals were 0.18 eV from measured ones on average, or 21% of their mean depth. Any that it didn't find in the gap (5) count as at its edge. The tests of the method as it's run here weren't blind: the calculation, and our rules for which values count, were refined after results on those cases had been seen, though nothing was fitted to them."}, "values": {"host_band_gap_eV": 4.64, "stable_charges": [2, 1, 0, -1, -2], "transition_levels": [{"charges": "+2/+1", "above_valence_band_eV": 0.29, "below_conduction_band_eV": 4.35}, {"charges": "+1/0", "above_valence_band_eV": 0.4, "below_conduction_band_eV": 4.23}, {"charges": "0/-1", "above_valence_band_eV": 2.16, "below_conduction_band_eV": 2.48}, {"charges": "-1/-2", "above_valence_band_eV": 4.49, "below_conduction_band_eV": 0.15}], "capture_of_a_carrier": {"charge_before": 0, "captures": "electron", "zero_phonon_line_eV": 2.48, "relaxation_energy_eV": 1.02, "mean_phonon_energy_meV": 69, "huang_rhys_factor": 14.8, "classical_barrier_to_nonradiative_capture_eV": 0.52, "emission_peak_if_radiative_eV": 1.46, "emission_width_at_300_K_eV": 0.67}}}, "DD-RSH-CAM": {"method": {"name": "DD-RSH-CAM supercell at one k-point, with the atoms relaxed from where r²SCAN left them after a search in PBEsol, and also from where the other hybrid did, and corrected for its size, with r²SCAN's changes of energy in a larger supercell of 190 atoms", "program": "Our DFT code, after the semilocal runs in VASP 6.6.1, with our own scripts for the search, the relaxations and the size correction", "known_error": "As it's run here, against 42 measured levels of 3d metals on a site (19 in Si or Ge), this method was 0.23 eV off on average, or 19% of the gap (89% at worst), where guessing mid-gap is 24% off. Any that it didn't find in the gap (7) count as at its edge. That missed our pass mark, since it often mistook the change from one guest to another. It gave no value for 3 more. As it's run here, 27 levels of 3d metals were 0.44 eV from measured ones on average, or 51% of their mean depth. We count that as a miss. Any that it didn't find in the gap (7) count as at its edge. It gave no value for 3 more, which may be the harder ones. The tests of the method as it's run here weren't blind: the calculation, and our rules for which values count, were refined after results on those cases had been seen, though nothing was fitted to them."}, "values": {"host_band_gap_eV": 5.89, "stable_charges": [2, 1, 0, -1], "transition_levels": [{"charges": "+2/+1", "above_valence_band_eV": 1.23, "below_conduction_band_eV": 4.66}, {"charges": "+1/0", "above_valence_band_eV": 1.49, "below_conduction_band_eV": 4.41}, {"charges": "0/-1", "above_valence_band_eV": 2.55, "below_conduction_band_eV": 3.34}], "capture_of_a_carrier": {"charge_before": 0, "captures": "electron", "zero_phonon_line_eV": 3.34, "relaxation_energy_eV": 1.28, "mean_phonon_energy_meV": 76, "huang_rhys_factor": 16.9, "classical_barrier_to_nonradiative_capture_eV": 0.83, "emission_peak_if_radiative_eV": 2.06, "emission_width_at_300_K_eV": 0.77}}}}, "formation_energy_from_the_elements_in_mid_gap": {"about": "The guest comes from its element at 0 K, and any atom that it replaces returns to its own, so no compound limits their chemical potentials. The Fermi level is in the middle of HSE06's gap, and each method has its own lowest charge there. The elements have r²SCAN's structures and magnetic orders in each method, but for weak moments and moves worth under 0.05 eV, and any change that r²SCAN found in a larger supercell is added in each. Unless it's noted otherwise, the r²SCAN and rev-vdW-DF2 values are VASP's, shifted by our DFT code's difference from it on single points in r²SCAN. The HSE06 value comes from the same code and supercells as its levels, with no dispersion forces. The rev-vdW-DF2 value comes from single points in VASP on r²SCAN's structures and spins, at each charge within 0.5 eV of the lowest in r²SCAN. HSE06's and rev-vdW-DF2's formation energies haven't been checked against measurements. The charge in mid-gap is 0 in r²SCAN, −1 in HSE06, 0 in rev-vdW-DF2.", "r²SCAN": {"program": "VASP, shifted towards our DFT code", "charge": 0, "energy_eV": 3.96}, "HSE06": {"program": "our DFT code", "charge": -1, "energy_eV": 4.1, "by_charge_with_fermi_level_at_valence_band_top_eV": {"+2": 3.57, "+1": 3.86, "0": 4.27, "−1": 6.42, "−2": 10.92}}, "rev-vdW-DF2": {"program": "VASP, shifted towards our DFT code", "charge": 0, "energy_eV": 4.02}, "agreement": {"on_the_sign": "they agree", "spread_eV": 0.14, "spread_as_percent_of_the_mean_size": 3}}, "explaining_quantities": {"about": "These are for the first supercell, and the charges that came out stable, except those whose energy is only an estimate. Each functional relaxes from the last one's structure, and stops once it's predicted to gain under 8 meV more (16 in r²SCAN, after its first step), so distances may be a few hundredths of an Å off its own minimum, or still the last one's. One k-point can split bonds that should be equal, by as much as 6% for a soft centre in a narrow gap, and so a splitting of that size doesn't show a real distortion. A guest's move off its site may be false too. Orbitals are Kohn–Sham ones at the supercell's one k-point, which misses the band edges, and count from that functional's own valence-band top with no correction for the cell's charge, so they aren't transition levels. The nearest atoms needn't all be bonded.", "host_band_edges_on_r²SCAN's_structure_with_the_mean_potentials_aligned": {"r²SCAN": {"valence_band_top_eV": 0.0, "conduction_band_bottom_eV": 3.54}, "HSE06": {"valence_band_top_eV": -0.8, "conduction_band_bottom_eV": 3.83}}, "host_static_permittivity_in_r²SCAN_principal_values": [12.3, 12.3, 18.1], "r²SCAN": {"moments_and_shares": "within VASP's atomic spheres", "nearest_atoms_of_the_replaced_atom_Å": {"O": [2.07, 2.07, 2.07]}, "by_charge": {"+2": {"nearest_atoms_Å": {"O": [1.9, 1.92, 1.94, 1.95, 1.95]}, "guest_off_its_site_Å": 0.17, "largest_move_of_a_host_atom_Å": 0.11, "the_cell's_moment_μB": 0, "highest_filled_orbital": {"eV": -0.16, "percent_on_the_guest": 0}, "lowest_empty_orbital": {"eV": 0.32, "percent_on_the_guest": 33}}, "+1": {"nearest_atoms_Å": {"O": [1.95, 1.96, 1.99, 2.05]}, "guest_off_its_site_Å": 0.12, "largest_move_of_a_host_atom_Å": 0.08, "the_cell's_moment_μB": 1, "moment_on_the_guest_μB": 0.48, "highest_filled_orbital": {"eV": 0.06, "percent_on_the_guest": 26}, "lowest_empty_orbital": {"eV": 0.42, "percent_on_the_guest": 32}}, "0": {"no_atom_moved_in_this_functional": true, "nearest_atoms_Å": {"O": [1.95, 1.95, 1.95, 2.05, 2.05, 2.06]}, "guest_off_its_site_Å": 0.05, "largest_move_of_a_host_atom_Å": 0.02, "the_cell's_moment_μB": 2, "moment_on_the_guest_μB": 0.96, "highest_filled_orbital": {"eV": 0.18, "percent_on_the_guest": 23}, "lowest_empty_orbital": {"eV": 1.69, "percent_on_the_guest": 55}}, "-1": {"nearest_atoms_Å": {"O": [1.96, 1.96, 2.06, 2.1, 2.11, 2.26]}, "guest_off_its_site_Å": 0.04, "largest_move_of_a_host_atom_Å": 0.16, "the_cell's_moment_μB": 1, "moment_on_the_guest_μB": 0.69, "highest_filled_orbital": {"eV": 2.12, "percent_on_the_guest": 70}, "lowest_empty_orbital": {"eV": 2.83, "percent_on_the_guest": 73}}, "-2": {"nearest_atoms_Å": {"O": [1.94, 1.95, 1.95, 2.61, 2.62, 2.63]}, "guest_off_its_site_Å": 0.58, "largest_move_of_a_host_atom_Å": 0.2, "the_cell's_moment_μB": 0, "highest_filled_orbital": {"eV": 3.81, "percent_on_the_guest": 89}, "lowest_empty_orbital": {"eV": 4.87, "percent_on_the_guest": 1}}}}, "HSE06": {"moments_and_shares": "Hirshfeld's and Voronoi's, in our DFT code", "nearest_atoms_of_the_replaced_atom_Å": {"O": [2.07, 2.07, 2.07]}, "by_charge": {"+2": {"nearest_atoms_Å": {"O": [1.94, 1.94, 1.95, 1.96, 2.01]}, "guest_off_its_site_Å": 0.22, "largest_move_of_a_host_atom_Å": 0.21, "the_cell's_moment_μB": 4, "moment_on_the_guest_μB": 1.11, "highest_filled_orbital": {"eV": -0.1, "percent_on_the_guest": 1}, "lowest_empty_orbital": {"eV": 1.73, "percent_on_the_guest": 3}}, "+1": {"nearest_atoms_Å": {"O": [1.94, 1.95, 1.96, 1.96, 2.0, 2.02]}, "guest_off_its_site_Å": 0.15, "largest_move_of_a_host_atom_Å": 0.2, "the_cell's_moment_μB": 3, "moment_on_the_guest_μB": 1.09, "highest_filled_orbital": {"eV": -0.08, "percent_on_the_guest": 1}, "lowest_empty_orbital": {"eV": 1.7, "percent_on_the_guest": 2}}, "0": {"nearest_atoms_Å": {"O": [1.95, 1.96, 1.96, 2.03, 2.03, 2.03]}, "guest_off_its_site_Å": 0.07, "largest_move_of_a_host_atom_Å": 0.01, "the_cell's_moment_μB": 2, "moment_on_the_guest_μB": 1.08, "highest_filled_orbital": {"eV": -0.02, "percent_on_the_guest": 8}, "lowest_empty_orbital": {"eV": 3.06, "percent_on_the_guest": 53}}, "-1": {"nearest_atoms_Å": {"O": [1.96, 1.97, 2.07, 2.1, 2.11, 2.25]}, "guest_off_its_site_Å": 0.04, "largest_move_of_a_host_atom_Å": 0.16, "the_cell's_moment_μB": 1, "moment_on_the_guest_μB": 0.78, "highest_filled_orbital": {"eV": 1.22, "percent_on_the_guest": 42}, "lowest_empty_orbital": {"eV": 4.9, "percent_on_the_guest": 75}}, "-2": {"nearest_atoms_Å": {"O": [1.95, 1.96, 1.96, 2.62, 2.63, 2.64]}, "guest_off_its_site_Å": 0.58, "largest_move_of_a_host_atom_Å": 0.21, "the_cell's_moment_μB": 0, "highest_filled_orbital": {"eV": 3.25, "percent_on_the_guest": 81}, "lowest_empty_orbital": {"eV": 6.0, "percent_on_the_guest": 1}}}}, "DD-RSH-CAM": {"moments_and_shares": "Hirshfeld's and Voronoi's, in our DFT code", "nearest_atoms_of_the_replaced_atom_Å": {"O": [2.07, 2.07, 2.07]}, "by_charge": {"+2": {"nearest_atoms_Å": {"O": [1.92, 1.92, 1.96, 1.98]}, "guest_off_its_site_Å": 0.26, "largest_move_of_a_host_atom_Å": 0.24, "the_cell's_moment_μB": 2, "moment_on_the_guest_μB": 1.34, "highest_filled_orbital": {"eV": -0.13, "percent_on_the_guest": 0}, "lowest_empty_orbital": {"eV": 3.83, "percent_on_the_guest": 1}}, "+1": {"nearest_atoms_Å": {"O": [1.94, 1.94, 1.96, 1.98, 2.0]}, "guest_off_its_site_Å": 0.18, "largest_move_of_a_host_atom_Å": 0.2, "the_cell's_moment_μB": 3, "moment_on_the_guest_μB": 1.35, "highest_filled_orbital": {"eV": -0.09, "percent_on_the_guest": 0}, "lowest_empty_orbital": {"eV": 3.9, "percent_on_the_guest": 1}}, "0": {"nearest_atoms_Å": {"O": [1.95, 1.95, 1.95, 2.0, 2.0, 2.0]}, "guest_off_its_site_Å": 0.08, "largest_move_of_a_host_atom_Å": 0.02, "the_cell's_moment_μB": 2, "moment_on_the_guest_μB": 1.34, "highest_filled_orbital": {"eV": -0.07, "percent_on_the_guest": 0}, "lowest_empty_orbital": {"eV": 5.47, "percent_on_the_guest": 64}}, "-1": {"nearest_atoms_Å": {"O": [1.97, 1.98, 2.07, 2.11, 2.12, 2.25]}, "guest_off_its_site_Å": 0.04, "largest_move_of_a_host_atom_Å": 0.17, "the_cell's_moment_μB": 1, "moment_on_the_guest_μB": 0.88, "highest_filled_orbital": {"eV": 0.6, "percent_on_the_guest": 20}, "lowest_empty_orbital": {"eV": 7.24, "percent_on_the_guest": 1}}}}}, "structure": {"host": {"relaxed_in": "r²SCAN", "relaxed_by": "our DFT code", "cell": {"a": 4.986, "c": 13.444}, "sites": [["Ga", "12c", 0, 0, 0.1446], ["O", "18e", 0.3036, 0, 0.25]], "starting_structure": "a measured one from the Crystallography Open Database"}, "defect_in_r²SCAN": {"supercell_vectors_Å": [[-4.986, -8.635, 0.0], [-9.971, 0.0, 0.0], [-4.986, -2.878, -8.962]], "the_16_nearest_atoms_from_the_guest_by_charge_Å": {"+2": [["O", -1.66, 0.11, -0.93], ["O", 0.93, 1.39, -0.93], ["O", 0.75, -1.5, -0.92], ["O", 1.48, 0.02, 1.25], ["O", -0.75, 1.28, 1.25], ["O", -0.73, -1.29, 1.26], ["Ga", 0.0, 0.0, 2.78], ["Ga", 0.0, -2.91, 0.42], ["Ga", -2.52, 1.46, 0.42], ["Ga", 2.52, 1.46, 0.41], ["O", -1.49, -2.88, -0.99], ["O", 3.24, 0.15, -0.99], ["O", -1.74, 2.74, -0.99], ["Ga", -2.48, -1.46, -1.81], ["Ga", -0.02, 2.88, -1.81], ["Ga", 2.5, -1.42, -1.81]], "+1": [["O", 0.75, -1.51, -0.9], ["O", 0.95, 1.39, -0.9], ["O", -0.74, 1.28, 1.27], ["O", -0.73, -1.29, 1.28], ["O", -1.75, 0.13, -0.94], ["O", 1.54, 0.01, 1.36], ["Ga", 0.03, -0.01, 2.77], ["Ga", -2.51, 1.44, 0.44], ["Ga", 2.51, 1.43, 0.48], ["Ga", 0.01, -2.9, 0.46], ["Ga", -0.01, 2.87, -1.76], ["Ga", -2.49, -1.44, -1.76], ["Ga", 2.5, -1.43, -1.77], ["O", -1.5, -2.88, -0.94], ["O", 3.25, 0.14, -0.94], ["O", -1.74, 2.75, -0.95]], "0": [["O", 0.99, 1.44, -0.87], ["O", 0.75, -1.57, -0.87], ["O", -1.74, 0.14, -0.88], ["O", -0.76, -1.31, 1.38], ["O", -0.76, 1.31, 1.38], ["O", 1.52, 0.0, 1.39], ["Ga", 0.0, 0.0, 2.78], ["Ga", 2.48, 1.44, 0.53], ["Ga", 0.0, -2.87, 0.53], ["Ga", -2.48, 1.43, 0.53], ["Ga", -2.49, -1.43, -1.69], ["Ga", 2.49, -1.43, -1.69], ["Ga", 0.0, 2.87, -1.69], ["O", -1.52, -2.88, -0.88], ["O", 3.25, 0.13, -0.88], ["O", -1.74, 2.76, -0.88]], "-1": [["O", 0.78, -1.6, -0.81], ["O", 1.03, 1.46, -0.81], ["O", -1.87, 0.16, -0.83], ["O", -0.75, 1.33, 1.45], ["O", -0.75, -1.32, 1.46], ["O", 1.61, 0.02, 1.58], ["Ga", 0.03, 0.0, 2.8], ["Ga", -2.46, 1.41, 0.6], ["Ga", 0.02, -2.84, 0.61], ["Ga", 2.46, 1.41, 0.63], ["Ga", 0.01, 2.86, -1.6], ["Ga", 2.49, -1.44, -1.6], ["Ga", -2.5, -1.43, -1.61], ["O", -1.52, -2.87, -0.79], ["O", 3.26, 0.12, -0.78], ["O", -1.73, 2.76, -0.79]], "-2": [["O", -1.91, 0.15, -0.29], ["O", 1.11, 1.58, -0.29], ["O", 0.84, -1.74, -0.29], ["O", -0.78, 1.38, 2.08], ["O", -0.79, -1.39, 2.08], ["O", 1.61, -0.01, 2.08], ["Ga", -2.4, 1.39, 1.16], ["Ga", 0.02, -2.79, 1.16], ["Ga", 2.43, 1.39, 1.16], ["O", -0.75, 1.57, -2.49], ["O", -0.97, -1.45, -2.49], ["O", 1.76, -0.14, -2.49], ["Ga", -2.49, -1.45, -1.07], ["Ga", 0.02, 2.88, -1.07], ["Ga", 2.52, -1.45, -1.06], ["Ga", 0.02, 0.0, 3.21]]}}}, "notes": {"on all the methods": ["Charges from +2 to −4 were calculated, in a supercell of 80 atoms whose images lie 10.0 Å apart. There, at one mean-value k-point, away from Γ, VASP relaxed 62 defect structures with PBEsol, and then, with r²SCAN, the best at each charge that the defect held. A relaxation stops, often at its first step in the second functional, once it is predicted to gain under 4 meV more in the first or 8 meV in the second (16 after its first step), and that gain is counted. One that runs out of steps may have up to 50 meV left. The size correction (after Kumagai and Oba) uses a static permittivity of 12.3 to 18.1 by axis. Of the structures in PBEsol, 20 began from random distortions, at charges of +2, +1, 0, −1 and −2. Where PBEsol left other forms near the best there, the lowest few were relaxed in r²SCAN too. Last, four in PBEsol began from the best structure of a nearby charge. That stage found no clearly lower state that is counted.", "Only the nearest neighbours are listed, so longer bonds may be left out.", "Every value leaves out spin–orbit coupling, which in r²SCAN hardly changes the host's gap.", "The host was relaxed with its symmetry kept. On a coarser k-mesh that both codes took, VASP's gap with the supercell's PAW files differs from our DFT code's in HSE06 by −0.019 eV (−0.4%), and in DD-RSH-CAM by −0.041 eV (−0.7%). The conduction-band bottom is set by our DFT code's gap, so depths below it from VASP's cells would change by as much against VASP's own.", "DD-RSH-CAM's share of exact exchange comes from the electronic permittivity in r²SCAN, and wasn't made self-consistent. Fitted to the screening in the random-phase approximation on r²SCAN's bands, its inverse range is 1.53 Å⁻¹.", "The search can still miss a lower structure. In 91 settled defects of a random sample, twelve further random starting structures at each charge that they held lowered the least energy at some Fermi level by over 0.1 eV in 11, in r²SCAN's first supercell. The median of those falls was 0.4 eV (17% of the gap), and the largest 1.9 eV. Counting unstable charges too, 27 of 424 states fell by over 0.1 eV. This record's values include no such further random structures.", "To scale any error here, 0.1 eV is 2.2% of this crystal's gap in HSE06. The tests and other runs of ours that the methods' notes cite mostly used earlier builds of the programs."], "on r²SCAN": ["Aligned by the mean electrostatic potential, HSE06's valence-band top lies 0.80 eV below r²SCAN's, and its conduction-band bottom 0.29 eV above r²SCAN's, whose gap is 3.54 eV with the supercell's settings. Unless it is said below, a deep level stays put while those edges move, so its depth changes by that edge's shift.", "With r²SCAN, VASP also relaxed the states that are stable or nearly so in a larger supercell, of 190 atoms whose images lie 13.3 Å apart, and corrected them likewise. That changed their energies by −0.08 eV at +2, 0.00 eV at +1, 0.00 eV at 0, −0.02 eV at −1 and −0.11 eV at −2. The results include those changes, while the structures and the relaxation that follows a capture are the first cell's. Any other charge takes the change of the nearest one that was repeated. Counting from the valence-band top, the first cell alone gave (+2/+1) at 0.59 eV; (+1/0) at 0.96 eV; (0/−1) at 2.78 eV; (−1/−2) at 4.57 eV.", "At a charge of −1 the defect can capture a hole from the valence-band top, which frees 2.77 eV. Of that relaxation, 0.36 eV is the correction for the cell's size, mostly for the ions' polarisation beyond it. The motion and its forces are only those within the cell. By the forces that set off that motion, the phonons' mean energy is 59 meV, and so the Huang–Rhys factor is 15. That makes the band 0.53 eV wide at half its height in the cold, and 0.59 eV at 300 K. The two states' parabolas cross 1.1 eV up, which is the classical barrier to capture without light. Any error in HSE06's gap passes into these energies. Stiff modes rule the phonons' mean energy, so the Huang–Rhys factor is a lower bound. This isn't the light of a transition within Cu's own d or f shells, which wasn't calculated. The hole is taken from its band's edge, though by this method it first traps itself in this crystal, by 0.56 eV, which would lower the zero-phonon line by as much. In our tests of an earlier version of this method in GaN, emission peaks were 0.15 to 0.9 eV too low, or 4 to 26% of its gap.", "Where Cu has a partly filled d or f shell, its levels are less sure, since r²SCAN misplaces such a shell. That near the conduction-band bottom, and at so high a charge, (−1/−2) may not lie in the gap at all, given the error of the correction for the cell's size.", "O₂ is taken as no richer than at 1000 K and 1 bar, and all else is at 0 K. With the Fermi level less than 0.36 eV above the valence-band top, or less than 0.97 eV below the conduction-band bottom, its energy is below zero, so it would form until it had pushed the Fermi level back.", "The level (+2/+1) lies inside r²SCAN's own valence band, and would leave the gap if it moved with that edge to HSE06's. The level (−1/−2) lies inside r²SCAN's own conduction band, and would leave the gap if it moved with that edge to HSE06's. By this method, the last hole at a charge of +2 is bound hardly more deeply, if at all, than one that traps itself in the perfect crystal, which gains 0.56 eV with its self-interaction avoided. So it may belong or pass to the host, and that charge may not be stable. HSE06 often makes so wide a gap too narrow, by a few tenths of an eV or, in the widest, by over 2 eV, so levels may lie further from one edge or both than is given, and one just inside the true gap may be missed. The edges' error also passes into the formation energies of charged states, and of those with a shallow or localised carrier.", "The chemical potentials rest on energies at 0 K in r²SCAN, by our DFT code, of the elements, the host and any competing phases, each relaxed within its symmetry and searched for lower magnetic states in small cells. Those phases were picked from lists of known and predicted crystals by earlier calculations and learned potentials' estimates, so one may have been missed. Unmeasured cells that seem to be only the host with a little of the guest weren't counted."], "on HSE06": ["Our DFT code then relaxed the perfect cell and seven of the defect's structures in HSE06, on the same lattice. The perfect cell's atoms hardly moved. The valence-band top and the gap of 4.64 eV are HSE06's by our DFT code for the crystal's own cell, whose atoms were relaxed likewise, but on a k-mesh and with its symmetry kept. That hardly changed the gap.", "At each structure's end our DFT code searched for a lower electronic state, with the net spin free. The atoms were held in that search, so it can miss a state that is lower only once they have moved. At a charge of +2 the state that counts is that search's, with four unpaired electrons, and lies 0.11 eV below the state with two unpaired electrons from which the search began, which is part of its gain on relaxing.", "At a charge of +2 the defect was also relaxed from the structure and spin that it has in DD-RSH-CAM, which gave the state that counts, whose gain on relaxing is from there. At a charge of +1 the defect was also relaxed from the structure and spin that it has in DD-RSH-CAM, which gave the state that counts, whose gain on relaxing is from there.", "With r²SCAN, VASP also relaxed the states that are stable or nearly so in a larger supercell, of 190 atoms whose images lie 13.3 Å apart, and corrected them likewise. That changed their energies by −0.08 eV at +2, 0.00 eV at +1, 0.00 eV at 0, −0.02 eV at −1 and −0.11 eV at −2. HSE06 wasn't run in that cell, and its energies at those charges are given the same changes. Any other charge takes the change of the nearest one that was repeated.", "As the Fermi level rises through the gap, the defect's charge goes from +2 to +1, then 0, then −1, then −2. (+2/+1) lies 0.29 eV above the valence-band top and 4.35 eV below the conduction-band bottom. (+1/0) lies 0.40 eV above the valence-band top and 4.23 eV below the conduction-band bottom. (0/−1) lies 2.16 eV above the valence-band top and 2.48 eV below the conduction-band bottom. (−1/−2) lies 4.49 eV above the valence-band top and 0.15 eV below the conduction-band bottom.", "Counting from the valence-band top, the study from r²SCAN's energies, in the same gap, has (+2/+1) at 0.67 eV; (+1/0) at 0.95 eV; (0/−1) at 2.77 eV; (−1/−2) at 4.48 eV.", "The defect's own relaxation in HSE06 gained 0.18 eV at +2, 0.04 eV at +1, 0.01 eV at 0, 0.01 eV at −1 and 0.02 eV at −2.", "At a charge of 0 the defect can capture an electron from the conduction-band bottom, which frees 2.48 eV. The atoms then move, by 1.7 amu^½ Å in mass-weighted distance, and give 1.02 eV to phonons, so the emission peaks at 1.46 eV. Of that relaxation, 0.37 eV is the correction for the cell's size, mostly for the ions' polarisation beyond it. The motion and its forces are only those within the cell. By the forces that set off that motion, the phonons' mean energy is 69 meV, and so the Huang–Rhys factor is 15. That makes the band 0.63 eV wide at half its height in the cold, and 0.67 eV at 300 K. The two states' parabolas cross 0.52 eV up, which is the classical barrier to capture without light. Any error in HSE06's gap passes into these energies. Stiff modes rule the phonons' mean energy, so the Huang–Rhys factor is a lower bound. This isn't the light of a transition within Cu's own d or f shells, which wasn't calculated. This hybrid's light, as it's calculated here, wasn't checked against measurement.", "Where Cu has a partly filled d or f shell, its levels are less sure, since its starting structures and spins come from semilocal functionals, and a hybrid too can misplace such a shell. That near the valence-band top, and at so high a charge, (+2/+1) may not lie in the gap at all, given the error of the correction for the cell's size. That near the conduction-band bottom, and at so high a charge, (−1/−2) may not lie in the gap at all, given the error of the correction for the cell's size.", "The charge +1 is stable by only 0.06 eV, which is within this method's error, so it may not be stable at all. In the study in r²SCAN, the last hole at a charge of +2 is bound hardly more deeply, if at all, than one that traps itself in the perfect crystal, which gains 0.56 eV with its self-interaction avoided. So it may belong or pass to the host, and that charge may not be stable. HSE06 often makes so wide a gap too narrow, by a few tenths of an eV or, in the widest, by over 2 eV, so levels may lie further from one edge or both than is given, and one just inside the true gap may be missed.", "The search can miss holes that are trapped on separate anions, and the hybrid was given a further start for them only where its notes say so, on one choice of atoms. So a state with several holes may lie lower than any here, by some tenths of an eV or more, which would move or add levels on the valence band's side."], "on DD-RSH-CAM": ["Our DFT code then relaxed the perfect cell and seven of the defect's structures in DD-RSH-CAM, on the same lattice. The perfect cell's atoms moved by up to 0.01 Å, which gained 0.00 eV, and the defect's structures were given the same moves beforehand. The valence-band top and the gap of 5.89 eV are DD-RSH-CAM's by our DFT code for the crystal's own cell, whose atoms were relaxed likewise, but on a k-mesh and with its symmetry kept. That hardly changed the gap. DD-RSH-CAM's share of exact exchange falls from 100% at short range to 25% at long range, which is the inverse of the crystal's electronic permittivity, and is half way between at 0.3 Å.", "At each structure's end our DFT code searched for a lower electronic state, with the net spin free. The atoms were held in that search, so it can miss a state that is lower only once they have moved. At a charge of +2 the state that counts is that search's, with two unpaired electrons, and lies 2.55 eV below the state with no net spin from which the search began, which is part of its gain on relaxing. At a charge of +1 the state that counts is that search's, with three unpaired electrons, and lies 0.10 eV below the state with one unpaired electron from which the search began, which is part of its gain on relaxing.", "At a charge of +2 the defect was also relaxed from the structure and spin that it has in HSE06, which gave no clearly lower state that it holds tightly. At a charge of +1 the defect was also relaxed from the structure and spin that it has in HSE06, which gave no clearly lower state that it holds tightly.", "With r²SCAN, VASP also relaxed the states that are stable or nearly so in a larger supercell, of 190 atoms whose images lie 13.3 Å apart, and corrected them likewise. That changed their energies by −0.08 eV at +2, 0.00 eV at +1, 0.00 eV at 0, −0.02 eV at −1 and −0.11 eV at −2. DD-RSH-CAM wasn't run in that cell, and its energies at those charges are given the same changes. Any other charge takes the change of the nearest one that was repeated.", "As the Fermi level rises through the gap, the defect's charge goes from +2 to +1, then 0, then −1. (+2/+1) lies 1.23 eV above the valence-band top and 4.66 eV below the conduction-band bottom. (+1/0) lies 1.49 eV above the valence-band top and 4.41 eV below the conduction-band bottom. (0/−1) lies 2.55 eV above the valence-band top and 3.34 eV below the conduction-band bottom.", "Counting from the valence-band top, the study from r²SCAN's energies, in HSE06's gap of 4.6 eV, has (+2/+1) at 0.67 eV; (+1/0) at 0.95 eV; (0/−1) at 2.77 eV; (−1/−2) at 4.48 eV. That puts (+2/+1) 3.97 eV, (+1/0) 3.68 eV, (0/−1) 1.87 eV and (−1/−2) 0.16 eV below HSE06's conduction-band bottom.", "The defect's own relaxation in DD-RSH-CAM gained 2.70 eV at +2, 0.94 eV at +1, 0.05 eV at 0, 0.02 eV at −1 and 0.07 eV at −2.", "At a charge of 0 the defect can capture an electron from the conduction-band bottom, which frees 3.34 eV. The atoms then move, by 1.9 amu^½ Å in mass-weighted distance, and give 1.28 eV to phonons, so the emission peaks at 2.06 eV. Of that relaxation, 0.38 eV is the correction for the cell's size, mostly for the ions' polarisation beyond it. The motion and its forces are only those within the cell. By the forces that set off that motion, the phonons' mean energy is 76 meV, and so the Huang–Rhys factor is 17. That makes the band 0.73 eV wide at half its height in the cold, and 0.77 eV at 300 K. The two states' parabolas cross 0.83 eV up, which is the classical barrier to capture without light. Any error in DD-RSH-CAM's gap passes into these energies. Stiff modes rule the phonons' mean energy, so the Huang–Rhys factor is a lower bound. This isn't the light of a transition within Cu's own d or f shells, which wasn't calculated. This hybrid's light, as it's calculated here, wasn't checked against measurement.", "Where Cu has a partly filled d or f shell, its levels are less sure, since its starting structures and spins come from semilocal functionals, and a hybrid too can misplace such a shell.", "In the study in r²SCAN, the last hole at a charge of +2 is bound hardly more deeply, if at all, than one that traps itself in the perfect crystal, which gains 0.56 eV with its self-interaction avoided. So it may belong or pass to the host, and that charge may not be stable. In our tests on oxides of Zn, Cd or main-group metals, DD-RSH-CAM's gap was usually wider than the measured one, in nine of them by 0.7 eV on average. So this gap may be too wide, and levels may lie nearer one edge or both than is given.", "The search can miss holes that are trapped on separate anions, and the hybrid was given a further start for them only where its notes say so, on one choice of atoms. So a state with several holes may lie lower than any here, by some tenths of an eV or more, which would move or add levels on the valence band's side."]}, "run_times": ["HSE06 single point, with a search for lower states, in our DFT code (80 atoms): 212 s on 8 vCPUs (AMD EPYC).", "HSE06 relaxation, with a search for lower states, in our DFT code (80 atoms): 111 s on 8 vCPUs (AMD EPYC).", "HSE06 band edges of the host in our DFT code (10 atoms): 11 s on 16 vCPUs (AMD EPYC).", "HSE06 relaxation of the host's own cell in our DFT code (10 atoms): 19 s on 8 vCPUs (AMD EPYC).", "HSE06 relaxation, with a search for lower states, in our DFT code, 7 runs (80 atoms): 13 to 140 s each on one H200.", "DD-RSH-CAM single point, with a search for lower states, in our DFT code (80 atoms): 341 s on 8 vCPUs (AMD EPYC).", "DD-RSH-CAM relaxation, with a search for lower states, in our DFT code (80 atoms): 235 s on 8 vCPUs (AMD EPYC).", "DD-RSH-CAM band edges of the host in our DFT code (10 atoms): 16 s on 16 vCPUs (AMD EPYC).", "DD-RSH-CAM relaxation of the host's own cell in our DFT code (10 atoms): 51 s on 8 vCPUs (AMD EPYC).", "DD-RSH-CAM band edges of the host in our DFT code (10 atoms): 34 s on 8 vCPUs (AMD EPYC).", "DD-RSH-CAM relaxation, with a search for lower states, in our DFT code, 7 runs (80 atoms): 23 to 117 s each on one H200.", "HSE06 single point, with a search for lower states, in our DFT code (80 atoms): 24 s on one H200.", "DD-RSH-CAM single point, with a search for lower states, in our DFT code (80 atoms): 60 s on one H200.", "HSE06 single point of a reference in our DFT code, 2 runs (1 to 4 atoms): 37 to 38 s each on 8 vCPUs (AMD EPYC).", "r²SCAN single point, with a search for lower states, in our DFT code, 6 runs (80 atoms): 33 to 158 s each on 8 vCPUs (AMD EPYC, Intel Xeon).", "r²SCAN single point of a reference in our DFT code, 2 runs (1 to 4 atoms): 4 s each on 8 vCPUs (AMD EPYC).", "G₀W₀ of the host in our DFT code (10 atoms): 5 s on 16 vCPUs (AMD EPYC).", "G₀W₀ of a doped supercell in our DFT code, 2 runs (80 atoms): 89 to 110 s each on 16 vCPUs (Intel Xeon)."]}